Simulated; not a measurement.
{"formula": "CuCm4O7", "space_group": "C2/m", "property": "refractive index and optical absorption", "method": {"name": "r²SCAN by independent particles, moved to HSE06's gap, without excitons, local fields, phonons or spin–orbit coupling", "program": "dft", "known_error": "We have no test on magnets, and in our tests on 54 other crystals with direct gaps over 1.2 eV, it missed the refractive index measured below the gap by 3% on average."}, "notes": ["Spin–orbit coupling, which is left out, narrows the band gap by an estimated 0.32 eV, and may move the onsets by as much. A solar cell's efficiency could be far from this one.", "The onsets share the error of HSE06's gap. We have no test on such magnets, and in our tests on four magnetic dioxides of actinides HSE06 missed the measured gap by 0.3 eV on average.", "The remaining notes are on the crystal's structure and ground state.", "Nearly all the compounds of Cm from which the hull is built are copies of like elements' compounds, so a missing competing phase is likelier than usual.", "r²SCAN binds monovalent Cu in oxides too weakly against divalent Cu and the metal, by about 0.1 eV for each Cu atom in our test against measurement. So it makes Cu₂O unstable against CuO and Cu, though the real one is stable.", "With spin–orbit coupling a gap in r²SCAN is usually too narrow, so it needn't be nearer the real one than the gap without.", "r²SCAN can choose the wrong magnetic order, or give one to a crystal that really has none."], "caution": "Some of these results are doubtful; see the notes after them.", "values": {"refractive_index_at_long_wavelengths": 2.25, "electronic_permittivity": 5.07, "refractive_index_at_589_nm": 2.36, "refractive_index_at_589_nm_by_polarisation": {"at 61° from c": 2.14, "at 18° from a": 2.32, "along b": 2.61}, "birefringence_at_long_wavelengths": 0.319, "birefringence_at_589_nm": 0.474, "abbe_number": 12, "onset_of_direct_absorption_at_1_per_μm_eV": 3.23, "onset_above_band_gap_eV": 0.02, "onset_of_direct_absorption_at_10_per_μm_eV": 3.23, "direct_absorption_at_589_nm_per_μm": 0, "efficiency_of_an_ideal_solar_cell_0.5_μm_thick_by_direct_absorption_percent": 2.6}, "structure": {"cell": {"a": 12.953, "b": 3.942, "c": 9.064, "beta": 133.26}, "sites": [["Cu", "2a", 0, 0, 0], ["Cm", "4i", 0.2552, 0, 0.8464], ["Cm", "4i", 0.4171, 0, 0.6129], ["O", "2b", 0, 0.5, 0], ["O", "4i", 0.0863, 0, 0.8916], ["O", "4i", 0.2046, 0, 0.5562], ["O", "4i", 0.3665, 0, 0.3041]], "relaxed_in": "r²SCAN", "starting_structure": "a guess, made by putting other elements into another crystal's structure, with its cell estimated from like compounds, by learned potentials and a fit to DFT's volumes"}, "ground_state": {"method": "r²SCAN", "program": "dft", "energy_above_hull_meV_per_atom": 11, "magnetic_order": "antiferromagnetic"}, "notes_on_the_results": {"notes": ["Every transition is moved up by 2.10 eV, which makes the least direct gap 3.23 eV, as in HSE06. The band gap in HSE06 is 3.21 eV, and without phonons nothing is absorbed between the two.", "The transition across r²SCAN's least direct gap is weak: its Kane energy 2|p|²/m is 0.61 eV, as a mean over polarisations. No transition at that point up to 3.0 eV higher has a mean Kane energy of 1 eV. But absorption is strong just above that gap, so the transition across the least direct gap doesn't describe the edge.", "Some polarisation reaches 1 per μm at 3.23 eV, and at 3.46 eV all of them do, a spread of 0.23 eV. The first polarisation lies at 5° from b and the last at 61° from c, 89° apart.", "Up to 10 eV, the mean ε₂, smoothed by 0.1 eV, has peaks of 4.7 at 3.5 eV and 4.2 at 6.7 eV.", "The shift exceeds the gap that it corrects, so the strength of the absorption near the edge is uncertain. Where that absorption is strong, the index is uncertain too, even at long wavelengths. In a magnet one shift for all transitions is crude, and those within an ion's own shell, which colour many such crystals, are missing. Its magnetic order, with its orbitals, has less symmetry than the given structure, and so adds to any difference between polarisations. Domains, or warmth, would average that part out. If p, d or f levels of Cm form a band edge, spin–orbit coupling mixes them, which can brighten a weak or forbidden transition, though not one that parity forbids, and can shrink the spread between polarisations. r²SCAN misplaces the f levels of Cm, so the transitions from or to them are unreliable.", "The remaining notes are on the crystal's structure and ground state.", "The ground state's band edges weren't searched for again with spin–orbit coupling, so its gap with that may be too wide.", "Without a U, the gap in r²SCAN of a compound with moments on an open d shell can be several times too narrow."]}, "run_times": {"this_property": ["HSE06 single point with band energies (24 atoms, 3×3×3 k-mesh, bands at 10 k-points, spin-polarised): 23 min on 16 vCPUs (Intel Xeon).", "r²SCAN single point with independent-particle optics, 2 runs (24 atoms, 112 k-points, spin-polarised): 2.2 min (1 k-point for the optics, 127 empty bands) and 60 min (169 empty bands, k·p interpolation between the k-points) on 16 vCPUs (Intel Xeon).", "Together these used 23 vCPU-hours."]}}